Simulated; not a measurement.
{"material": "amorphous Si₀.₅Zn₀.₅O₀.₉₁N₀.₃₉ on Si", "family": "amorphous insulators on silicon, germanium and other cubic channels", "design": {"channel": "Si", "host": "Zn", "guest": "Si", "share": 0.5, "nitrogen": 0.3}, "what": "one cell of amorphous Si₀.₅Zn₀.₅O₀.₉₁N₀.₃₉", "formula": "Zn28N22O51Si28", "method": "Quenched from the melt with the learned potential PET-MAD, which also gave the vibrations, and relaxed with its cell in r²SCAN (our DFT code). The gap with vibrations is from one snapshot, so its difference from the gap at rest is noisy. A gap is at Γ. It passes over one filled level for every 20 anions, and up to as many empty ones that are spread over fewer than ten atoms. The optical permittivity is from r²SCAN in VASP.", "check_against_measurements": {"summary": "This method failed its check, against internal photoemission from one group on 12 channels and photoemission from seven groups on silicon. Between channels, a change in the insulator's conduction edge over the channel's valence edge was 0.68 eV off (root mean square), where 0.5 was allowed and predicting no change gives 0.70. A change of insulator was 0.69 eV off for electrons, against 0.64, and 0.87 for holes, against 0.92. Without silica, both were about twice as far off as predicting no change. Against internal photoemission, the conduction edges of insulators other than silica lay 0.5 eV too low on silicon, on average, and 0.5 eV too high on germanium. Barriers for holes were 0.7 eV too high on average, and Al₂O₃'s and HfO₂'s on silicon 0.9 to 2.3 eV too high. Nine of the alloy channels weren't compared, SiGe among them. The channel's gap, which the barrier for electrons subtracts, is unchecked, as are the density, the permittivity and the bonds.", "properties": {}}, "caveats": ["By our own rule, a cell is partly crystallised if its cations' strongest Bragg peak is over half a perfect crystal's. Glassy ones have 0.15 to 0.4 of it, and some lie between.", "The hybrid's gaps of these glasses can miss those of real films by about 2 eV either way. Silica's is 9.9 eV against a measured 8.9 (Afanas'ev and Stesmans, 2000)."], "quench_ps": 14.1, "partly_crystallised": false, "density_g_cm3": 3.425, "optical_permittivity_zz": 2.945, "gap_ev": {"r2scan": 2.733, "hse06": 3.774, "dielectric_dependent_pbe0": 5.322, "dielectric_dependent_pbe0_with_vibrations": 5.013}, "cations": {"Si": {"anions_around": 3.964, "median_bond_angstrom": 1.661}, "Zn": {"anions_around": 3.321, "median_bond_angstrom": 1.952}}, "largest_force_left_ev_angstrom": 0.065, "structure_from_learned_potential": {"lattice_angstrom": [[12.229, 0.0, 0.0], [0.0, 12.229, 0.0], [0.0, 0.0, 12.229]], "sites_fractional": [["O", 0.1121, 0.583, 0.7092], ["Zn", 0.8611, 0.956, 0.0971], ["O", 0.8351, 0.474, 0.2935], ["Si", 0.9309, 0.4379, 0.8269], ["O", 0.9047, 0.5265, 0.105], ["O", 0.0148, 0.94, 0.0501], ["O", 0.4569, 0.9696, 0.7767], ["O", 0.2802, 0.0705, 0.1305], ["Si", 0.8147, 0.7277, 0.3541], ["Si", 0.7588, 0.7253, 0.593], ["O", 0.8376, 0.6883, 0.481], ["O", 0.178, 0.8518, 0.9422], ["N", 0.4439, 0.5117, 0.7359], ["O", 0.7999, 0.907, 0.8399], ["Zn", 0.5655, 0.7099, 0.3771], ["O", 0.0784, 0.986, 0.2776], ["Si", 0.3709, 0.434, 0.2338], ["O", 0.0366, 0.405, 0.2349], ["Si", 0.5621, 0.1215, 0.4733], ["Si", 0.3502, 0.4332, 0.662], ["Si", 0.7113, 0.5196, 0.2685], ["Zn", 0.2839, 0.6542, 0.2212], ["Zn", 0.1725, 0.2656, 0.7717], ["Zn", 0.9907, 0.7561, 0.5397], ["Si", 0.3808, 0.0425, 0.0525], ["Si", 0.7764, 0.2106, 0.1571], ["N", 0.9702, 0.9764, 0.7181], ["Si", 0.1785, 0.6089, 0.5984], ["Zn", 0.9656, 0.9722, 0.564], ["Si", 0.4106, 0.5554, 0.8651], ["O", 0.4885, 0.1923, 0.3917], ["N", 0.2657, 0.9184, 0.7216], ["O", 0.2875, 0.5961, 0.893], ["O", 0.6081, 0.8243, 0.8302], ["Si", 0.3408, 0.9413, 0.8356], ["O", 0.4684, 0.3509, 0.1937], ["O", 0.6269, 0.4313, 0.3289], ["O", 0.8126, 0.1902, 0.7627], ["N", 0.3792, 0.8576, 0.5176], ["Si", 0.0538, 0.832, 0.9767], ["Zn", 0.1272, 0.9835, 0.7362], ["N", 0.2688, 0.3762, 0.7526], ["N", 0.2888, 0.5268, 0.5669], ["O", 0.4504, 0.9382, 0.1056], ["Si", 0.906, 0.8643, 0.7709], ["Si", 0.1445, 0.947, 0.3917], ["Zn", 0.9546, 0.13, 0.7767], ["Zn", 0.3344, 0.0317, 0.5276], ["O", 0.393, 0.5488, 0.1701], ["Zn", 0.913, 0.6905, 0.1328], ["O", 0.9439, 0.5644, 0.8755], ["O", 0.6641, 0.2321, 0.9321], ["O", 0.5384, 0.7349, 0.1091], ["O", 0.6547, 0.2495, 0.1963], ["Zn", 0.1447, 0.0021, 0.1325], ["N", 0.8804, 0.7637, 0.6708], ["Zn", 0.5472, 0.4116, 0.8282], ["O", 0.2007, 0.0428, 0.4619], ["O", 0.2374, 0.8611, 0.3447], ["Zn", 0.2732, 0.7326, 0.9732], ["Zn", 0.5239, 0.5636, 0.0782], ["O", 0.3227, 0.7664, 0.1224], ["Zn", 0.5334, 0.6057, 0.6394], ["Si", 0.674, 0.9404, 0.8222], ["Zn", 0.6827, 0.7553, 0.1518], ["O", 0.8943, 0.4704, 0.7007], ["N", 0.455, 0.8061, 0.3018], ["O", 0.0456, 0.7212, 0.0515], ["N", 0.7972, 0.8682, 0.3443], ["Si", 0.5705, 0.1356, 0.9219], ["O", 0.6509, 0.1977, 0.5415], ["O", 0.9808, 0.8096, 0.867], ["O", 0.1526, 0.5742, 0.2403], ["O", 0.6344, 0.0185, 0.9244], ["N", 0.8591, 0.3112, 0.1369], ["N", 0.6516, 0.0067, 0.7043], ["O", 0.1062, 0.1349, 0.7851], ["O", 0.2532, 0.3814, 0.201], ["Zn", 0.5344, 0.8914, 0.5439], ["O", 0.0483, 0.3787, 0.8348], ["N", 0.6855, 0.6257, 0.6471], ["N", 0.7033, 0.6579, 0.2969], ["Si", 0.7331, 0.931, 0.4556], ["Si", 0.1465, 0.455, 0.1748], ["O", 0.2253, 0.7335, 0.6132], ["O", 0.4301, 0.3494, 0.5888], ["Si", 0.7449, 0.2854, 0.8318], ["O", 0.4789, 0.1322, 0.0187], ["O", 0.5191, 0.1628, 0.7975], ["N", 0.4771, 0.0693, 0.5776], ["N", 0.7828, 0.0764, 0.1582], ["Zn", 0.7512, 0.1068, 0.6335], ["Si", 0.9122, 0.4236, 0.1942], ["Si", 0.3661, 0.5616, 0.4525], ["O", 0.8197, 0.0136, 0.5184], ["Zn", 0.0574, 0.6165, 0.3532], ["O", 0.8131, 0.8067, 0.1], ["Si", 0.3485, 0.8039, 0.3912], ["Si", 0.3216, 0.8177, 0.6403], ["Si", 0.4885, 0.7737, 0.8262], ["N", 0.0385, 0.8845, 0.4594], ["N", 0.6271, 0.0133, 0.408], ["N", 0.659, 0.478, 0.1361], ["Zn", 0.9552, 0.6268, 0.7266], ["Si", 0.5247, 0.0593, 0.7079], ["O", 0.0821, 0.6253, 0.5042], ["N", 0.6627, 0.3585, 0.7434], ["Si", 0.5969, 0.3686, 0.2115], ["N", 0.6769, 0.8248, 0.5298], ["N", 0.3747, 0.4532, 0.3692], ["Zn", 0.7757, 0.4287, 0.0295], ["Zn", 0.4233, 0.322, 0.4318], ["O", 0.4977, 0.6568, 0.8853], ["Si", 0.4419, 0.8154, 0.1612], ["Zn", 0.5731, 0.3022, 0.6302], ["O", 0.3887, 0.8293, 0.8966], ["O", 0.3208, 0.0268, 0.9315], ["Zn", 0.1751, 0.4827, 0.8233], ["Zn", 0.7397, 0.4904, 0.6897], ["O", 0.306, 0.6701, 0.3909], ["O", 0.4852, 0.6163, 0.4848], ["Zn", 0.6833, 0.0345, 0.2672], ["Zn", 0.9445, 0.916, 0.3272], ["Zn", 0.0346, 0.569, 0.9971], ["O", 0.1406, 0.4745, 0.0468], ["N", 0.8271, 0.3745, 0.8949], ["O", 0.4323, 0.7597, 0.703], ["O", 0.9316, 0.6965, 0.2937], ["O", 0.4688, 0.469, 0.9515]]}, "structure_after_r2scan": {"lattice_angstrom": [[12.246, 0.128, 0.062], [0.128, 12.208, 0.037], [0.062, 0.037, 12.135]], "sites_fractional": [["O", 0.1128, 0.5839, 0.7148], ["Zn", 0.8586, 0.9536, 0.0944], ["O", 0.8368, 0.4712, 0.2934], ["Si", 0.9306, 0.4345, 0.8266], ["O", 0.9044, 0.5271, 0.1031], ["O", 0.0136, 0.9403, 0.0492], ["O", 0.4558, 0.9709, 0.7776], ["O", 0.2758, 0.0735, 0.1321], ["Si", 0.8162, 0.7264, 0.3541], ["Si", 0.7583, 0.7248, 0.5934], ["O", 0.8389, 0.6871, 0.4819], ["O", 0.1779, 0.8533, 0.9405], ["N", 0.444, 0.5101, 0.7371], ["O", 0.7988, 0.9051, 0.8419], ["Zn", 0.5655, 0.7078, 0.377], ["O", 0.0771, 0.9903, 0.2776], ["Si", 0.3722, 0.4361, 0.231], ["O", 0.0401, 0.4059, 0.2308], ["Si", 0.5591, 0.1211, 0.4715], ["Si", 0.3511, 0.4323, 0.6644], ["Si", 0.7136, 0.5195, 0.2693], ["Zn", 0.2838, 0.6564, 0.2227], ["Zn", 0.1705, 0.2662, 0.775], ["Zn", 0.9904, 0.7579, 0.5403], ["Si", 0.3775, 0.0456, 0.0532], ["Si", 0.7817, 0.2121, 0.1566], ["N", 0.9689, 0.975, 0.718], ["Si", 0.1792, 0.6098, 0.6025], ["Zn", 0.9652, 0.9734, 0.5621], ["Si", 0.412, 0.5548, 0.8672], ["O", 0.4864, 0.1928, 0.3886], ["N", 0.2664, 0.9202, 0.7219], ["O", 0.2891, 0.5977, 0.8953], ["O", 0.6082, 0.8231, 0.8335], ["Si", 0.3401, 0.9428, 0.8366], ["O", 0.4723, 0.3523, 0.1939], ["O", 0.629, 0.4325, 0.3309], ["O", 0.8117, 0.1866, 0.7611], ["N", 0.3789, 0.8571, 0.5184], ["Si", 0.0544, 0.8322, 0.9757], ["Zn", 0.1253, 0.9824, 0.7381], ["N", 0.2708, 0.373, 0.7557], ["N", 0.289, 0.5263, 0.5688], ["O", 0.4482, 0.9401, 0.1054], ["Si", 0.9053, 0.863, 0.7709], ["Si", 0.1438, 0.9489, 0.3912], ["Zn", 0.9537, 0.1277, 0.7782], ["Zn", 0.3309, 0.0292, 0.5326], ["O", 0.3935, 0.5511, 0.167], ["Zn", 0.9142, 0.692, 0.1321], ["O", 0.9372, 0.5617, 0.8752], ["O", 0.6625, 0.2305, 0.9318], ["O", 0.5389, 0.7363, 0.1064], ["O", 0.6601, 0.2525, 0.198], ["Zn", 0.1411, 0.0057, 0.1305], ["N", 0.8798, 0.7625, 0.6712], ["Zn", 0.5459, 0.4059, 0.8294], ["O", 0.197, 0.042, 0.4658], ["O", 0.2393, 0.8648, 0.3426], ["Zn", 0.2739, 0.7334, 0.9751], ["Zn", 0.5262, 0.5673, 0.0762], ["O", 0.3224, 0.7695, 0.1237], ["Zn", 0.5347, 0.6029, 0.6398], ["Si", 0.6725, 0.939, 0.8243], ["Zn", 0.682, 0.7553, 0.1524], ["O", 0.8975, 0.4667, 0.6986], ["N", 0.4559, 0.8048, 0.3014], ["O", 0.0479, 0.7205, 0.0507], ["N", 0.7989, 0.8668, 0.3421], ["Si", 0.5685, 0.1363, 0.9231], ["O", 0.6482, 0.1955, 0.5387], ["O", 0.982, 0.8082, 0.8665], ["O", 0.1536, 0.5753, 0.238], ["O", 0.6324, 0.0176, 0.9271], ["N", 0.8638, 0.3115, 0.1346], ["N", 0.6498, 0.0053, 0.7051], ["O", 0.1047, 0.135, 0.785], ["O", 0.2569, 0.3832, 0.1966], ["Zn", 0.5331, 0.891, 0.5464], ["O", 0.0497, 0.3775, 0.8379], ["N", 0.686, 0.625, 0.6482], ["N", 0.705, 0.658, 0.2977], ["Si", 0.732, 0.9305, 0.4526], ["Si", 0.1489, 0.4571, 0.1706], ["O", 0.2264, 0.7334, 0.6168], ["O", 0.4319, 0.3507, 0.5878], ["Si", 0.7443, 0.2833, 0.8309], ["O", 0.4749, 0.1346, 0.0192], ["O", 0.5172, 0.1635, 0.7982], ["N", 0.4746, 0.0691, 0.5772], ["N", 0.7857, 0.0775, 0.1565], ["Zn", 0.7491, 0.1044, 0.6329], ["Si", 0.915, 0.4232, 0.1919], ["Si", 0.3659, 0.562, 0.4532], ["O", 0.8176, 0.0116, 0.5158], ["Zn", 0.06, 0.6162, 0.3554], ["O", 0.8112, 0.8055, 0.0963], ["Si", 0.3487, 0.8052, 0.3915], ["Si", 0.3219, 0.8169, 0.6422], ["Si", 0.4895, 0.7731, 0.8285], ["N", 0.0385, 0.8832, 0.4566], ["N", 0.6258, 0.0135, 0.4046], ["N", 0.6605, 0.4803, 0.1371], ["Zn", 0.9539, 0.6234, 0.7255], ["Si", 0.5229, 0.0603, 0.7081], ["O", 0.0839, 0.626, 0.507], ["N", 0.6629, 0.3567, 0.7414], ["Si", 0.5993, 0.3716, 0.2127], ["N", 0.6765, 0.8249, 0.529], ["N", 0.3725, 0.4554, 0.3674], ["Zn", 0.7759, 0.4313, 0.0279], ["Zn", 0.4192, 0.3218, 0.4303], ["O", 0.4992, 0.6549, 0.8868], ["Si", 0.4415, 0.8169, 0.1605], ["Zn", 0.5752, 0.3036, 0.6269], ["O", 0.3891, 0.8304, 0.899], ["O", 0.3182, 0.0294, 0.932], ["Zn", 0.178, 0.4808, 0.8302], ["Zn", 0.7416, 0.4875, 0.6893], ["O", 0.3055, 0.6726, 0.3922], ["O", 0.4849, 0.6136, 0.4847], ["Zn", 0.6818, 0.0396, 0.2636], ["Zn", 0.945, 0.9166, 0.3252], ["Zn", 0.0311, 0.5699, 0.9934], ["O", 0.1423, 0.4768, 0.0412], ["N", 0.8269, 0.3701, 0.8938], ["O", 0.4336, 0.7593, 0.705], ["O", 0.9332, 0.6926, 0.2931], ["O", 0.4701, 0.4674, 0.9543]]}, "run_times": ["r²SCAN and HSE06 on the channel's crystal in our DFT code (8 atoms): 26 s on 16 vCPUs (Intel Xeon).", "melt, quench and vibrations of the glass with PET-MAD, 6 runs (129 atoms): 1,399 to 3,951 s each on 4 vCPUs (AMD EPYC, Intel Xeon).", "r²SCAN relaxation of the glass in our DFT code, 6 runs (129 atoms): 136 to 1,018 s each on 16 vCPUs (Intel Xeon).", "levels of the glass in our DFT code, once with HSE06 and twice with dielectric-dependent PBE0, 6 runs (129 atoms): 317 to 816 s each on 16 vCPUs (AMD EPYC, Intel Xeon).", "melt and quench of the insulator on the channel with PET-MAD, 10 runs (254 atoms): 746 to 2,133 s each on 16 vCPUs (AMD EPYC, Intel Xeon).", "r²SCAN relaxation of the stack in our DFT code, 10 runs (254 atoms): 187 to 436 s each on 16 vCPUs (AMD EPYC, Intel Xeon)."]}